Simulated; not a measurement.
{"formula": "MgGeO3", "space_group": "Pbca", "property": "point defect", "of": {"defect": "Sb on Ge's site", "site": ["Ge", "8c", 0.0406, 0.7293, 0.6547]}, "method": {"name": "r²SCAN supercell at one k-point, searched from several starting structures in PBEsol, relaxed in VASP, given its energies by single points in our DFT code, corrected for its size, and set against HSE06's band edges", "program": "VASP 6.6.1 for the supercells' structures, with our DFT code for their energies, our DFT code for the band edges and the permittivity, and pydefect 0.10.1 for the correction", "known_error": "Twenty donors' levels were 0.15 eV from measured ones on average, but the seven deeper than 0.1 eV were 0.4 off and the worst 1.4; formation energies were 0.5 eV off for Schottky and Frenkel pairs, nearly all in halides, and a like calculation of neutral oxygen vacancies was 0.8 eV off. All those tests but the oxygen vacancies' had VASP's energies for the supercells, and not our DFT code's. The cells weren't relaxed again in our DFT code, which would usually change the energies only slightly. A capture's relaxation and emission peak are more sensitive to that."}, "notes": ["Charges from +1 to −1 were calculated, in a supercell of 160 atoms whose images lie 10.4 Å apart. There, at one mean-value k-point, away from Γ, VASP relaxed twelve defect structures with PBEsol, and then, with r²SCAN, the best at each charge that the defect held. A relaxation stops, often at its first step in the second functional, once it is predicted to gain under 4 meV more in the first or 8 meV in the second, and that gain is counted. One that runs out of steps may have up to 50 meV left. The size correction (after Kumagai and Oba) uses a static permittivity of 7.6 to 8.0 by axis. Of two sites it is on the one that is lowest at a charge of +1, by 0.14 eV in PBEsol. Its other charges were started only there, and on another site its levels may differ.", "The remaining notes are on the crystal's structure and ground state.", "A real form can lie above another if it is made at high pressure or temperature. DFT can also misrank two forms, as r²SCAN puts rutile above anatase, and hcp Co above bcc.", "The gap in r²SCAN is typically 20 to 30% too narrow, by our tests."], "caution": "Some of these results are doubtful; see the notes after them.", "structure": {"cell": {"a": 5.344, "b": 18.852, "c": 8.947}, "sites": [["Mg", "8c", 0.1506, 0.1233, 0.1569], ["Mg", "8c", 0.1583, 0.1222, 0.5115], ["Ge", "8c", 0.0406, 0.7293, 0.6547], ["Ge", "8c", 0.1939, 0.0278, 0.8398], ["O", "8c", 0.0195, 0.6791, 0.1596], ["O", "8c", 0.0335, 0.6871, 0.4853], ["O", "8c", 0.1283, 0.5557, 0.678], ["O", "8c", 0.1616, 0.1931, 0.7085], ["O", "8c", 0.1696, 0.5696, 0.988], ["O", "8c", 0.184, 0.5647, 0.3379]], "relaxed_in": "r²SCAN", "starting_structure": "a calculated one from the Materials Project"}, "values": {"host_band_gap_eV": 4.99, "stable_charges": [1, 0, -1], "transition_levels": [{"charges": "+1/0", "above_valence_band_eV": 3.5, "below_conduction_band_eV": 1.5}, {"charges": "0/-1", "above_valence_band_eV": 3.9, "below_conduction_band_eV": 1.1}], "formation_energy_with_fermi_level_at_valence_band_top_eV": {"+1": -1.23, "0": 2.27, "-1": 6.16}, "formation_energy_with_fermi_level_in_mid_gap_eV": 1.27, "growth_for_these_energies": {"favours_the_defect": "most", "chemical_potentials_from_elements_at_0_K_eV": {"Sb": -0.4, "Ge": -1.27}, "in_equilibrium_with": ["solid Mg₂GeO₄ from the Materials Project", "solid MgSb₂O₄ from the Materials Project", "solid MgSb₂O₆ from the Materials Project"]}, "unpaired_electrons": {"+1": 0, "0": 1, "-1": 0}, "capture_of_a_carrier": {"charge_before": 0, "captures": "hole", "zero_phonon_line_eV": 3.5, "relaxation_energy_eV": 1.59, "mean_phonon_energy_meV": 56, "huang_rhys_factor": 28.4, "classical_barrier_to_nonradiative_capture_eV": 0.57, "emission_peak_if_radiative_eV": 1.91, "emission_width_at_300_K_eV": 0.79}}, "ground_state": {"method": "r²SCAN", "program": "our DFT code", "energy_above_hull_meV_per_atom": 6, "magnetic_order": "none"}, "notes_on_the_results": {"notes": ["Aligned by the mean electrostatic potential, HSE06's valence-band top lies 0.84 eV below r²SCAN's, and its conduction-band bottom 0.31 eV above r²SCAN's, whose gap is 3.84 eV with the supercell's settings. Unless it is said below, a deep level stays put while those edges move, so its depth changes by that edge's shift.", "The formation energies and levels are from single points in our DFT code with r²SCAN, at the same k-point, on the structures that VASP relaxed: the perfect cell's and the defect's at charges of +1, 0 and −1. The elements' energies are our DFT code's too, as the chemical potentials are. The structures, the spins, the orbitals that decide which states count and the relaxation that follows a capture are VASP's. So are r²SCAN's own gap and band edges above, and the energy by which the perfect crystal traps a carrier, which therefore compares only roughly with the energies here.", "At a charge of +1, it has 4 O at 1.84 to 1.91 Å, where Ge had 4 O at 1.71 to 1.80 Å. At a charge of 0, with one unpaired electron and 87% of the atoms' spin on three O and one Sb, it has 4 O at 1.92 to 2.02 Å, where Ge had 4 O at 1.71 to 1.80 Å, and lies 0.4 Å off the site. At a charge of −1, it has 4 O at 1.97 to 2.13 Å, where Ge had 4 O at 1.71 to 1.80 Å, and lies 0.6 Å off the site.", "At a charge of 0 the defect can capture a hole from the valence-band top, which frees 3.50 eV. The atoms then move, by 5.5 amu^½ Å in mass-weighted distance, and give 1.59 eV to phonons, so the emission peaks at 1.91 eV. Of that relaxation, 0.24 eV is the correction for the cell's size, mostly for the ions' polarisation beyond it. The motion and its forces are only those within the cell. By the forces that set off that motion, the phonons' mean energy is 56 meV, and so the Huang–Rhys factor is 28. That makes the band 0.70 eV wide at half its height in the cold, and 0.79 eV at 300 K. The two states' parabolas cross 0.57 eV up, which is the classical barrier to capture without light. Any error in HSE06's gap passes into these energies. Stiff modes rule the phonons' mean energy, so the Huang–Rhys factor is a lower bound. The hole is taken from its band's edge, though by this method it first traps itself in this crystal, by 0.96 eV, which would lower the zero-phonon line by as much. In our tests in GaN, this method's emission peaks were 0.15 to 0.9 eV too low.", "O₂ is taken as no richer than at 1000 K and 1 bar, and all else is at 0 K. With the Fermi level less than 1.23 eV above the valence-band top its energy is below zero, so it would form until it had pushed the Fermi level back.", "Only the nearest neighbours are listed, so longer bonds may be left out. HSE06 often makes so wide a gap too narrow, by a few tenths of an eV or, in the widest, by over 2 eV, so levels may lie further from one edge or both than is given, and one just inside the true gap may be missed. The edges' error also passes into the formation energies of charged states, and of those with a shallow or localised carrier.", "The remaining notes are on the crystal's structure and ground state.", "The crystal lies 6 meV per atom above another structure of this formula, a measured one (COD 9000963) in space group C2/c."]}, "run_times": {"this_property": ["Our DFT code, r²SCAN single point (80 atoms, 12 k-points): 13 s on 16 vCPUs (AMD EPYC).", "Our DFT code, r²SCAN single point, 4 runs (160 atoms, 1 k-point): from 2.4 min (charged cell) to 13 min on 4 vCPUs (Intel Xeon), summing to 21 min.", "Our DFT code, HSE06 single point (80 atoms, 8 k-points): 3.9 min on 32 vCPUs (AMD EPYC).", "Our DFT code, r²SCAN single point with band energies (80 atoms, 24 k-points, bands at 4 k-points): 32 s on 16 vCPUs (AMD EPYC).", "Our DFT code, r²SCAN DFPT Γ-point phonons, permittivity and Born charges with their ground state (80 atoms, 12 k-points, further k-points of its own for the field's response): 18 min on 16 vCPUs (Intel Xeon).", "pydefect, finite-size charge corrections, 13 runs: 2 to 3 s each on 4 vCPUs, summing to 34 s.", "Its runs, timed or not, include those on the perfect crystal, and any on an element, but not those behind its hull of competing phases."]}}